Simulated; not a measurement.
{"formula": "K4ZnAs2", "space_group": "R-3m", "property": "point defect", "of": {"defect": "Zn on K's site", "site": ["K", "6c", 0, 0, 0.3829]}, "method": {"name": "HSE06 supercell at one k-point, with the atoms held where r²SCAN+rVV10 left them after a search in PBEsol, and corrected for its size", "program": "VASP 6.6.1, with our DFT code for the band gap and the permittivities, and pydefect 0.10.1 for the correction"}, "notes": ["Charges from +1 to −1 were calculated, in a supercell of 56 atoms whose images lie 11.4 Å apart. There, at one mean-value k-point, away from Γ, VASP relaxed twelve defect structures with PBEsol, and then, with r²SCAN+rVV10, the best at each charge that the defect held. A relaxation stops, often at its first step in the second functional, once it is predicted to gain under 4 meV more in the first or 8 meV in the second, and that gain is counted. One that runs out of steps may have up to 50 meV left. The size correction (after Kumagai and Oba) uses a static permittivity of 6.4 to 10.3 by axis. Of two sites it is on the one that is lowest at a charge of +1, by 0.21 eV in PBEsol. Its other charges were started only there, and on another site its levels may differ.", "Only the nearest neighbours are listed, so longer bonds may be left out.", "The remaining notes are on the crystal's structure and ground state.", "The gap in r²SCAN+rVV10 is typically 20 to 30% too narrow, by our tests."], "caution": "Some of these results are doubtful; see the notes after them.", "values": {"host_band_gap_eV": 1.43, "stable_charges": null, "transition_levels": [{"charges": "+1/-1", "above_valence_band_eV": null, "below_conduction_band_eV": null}]}, "structure": {"cell": {"a": 5.69, "c": 26.706}, "sites": [["K", "6c", 0, 0, 0.2085], ["K", "6c", 0, 0, 0.3829], ["Zn", "3a", 0, 0, 0], ["As", "6c", 0, 0, 0.0854]], "relaxed_in": "r²SCAN+rVV10", "starting_structure": "a measured one from the Crystallography Open Database"}, "ground_state": {"method": "r²SCAN+rVV10", "program": "our DFT code", "energy_above_hull_meV_per_atom": 0, "magnetic_order": "none"}, "notes_on_the_results": {"notes": ["VASP then ran HSE06 on two of the defect's structures and on the perfect cell, with the atoms held. Those are the states that were stable in r²SCAN or might become so, and the hybrid hasn't tested any other charge. The valence-band top is the perfect cell's highest level, moved by r²SCAN's step from its k-point to the true top, and the gap of 1.4 eV is HSE06's by our DFT code.", "As the Fermi level rises through the gap, the defect's charge seems to go from +1 to −1. (+1/−1) isn't settled: at a charge of 0, the search for a trapped electron found only one that has at most a quarter of its orbital on any one atom, and whose depth this method can't give. Whatever that state's energy, the charges +1 and −1 cross 1.24 eV above the valence-band top and 0.19 eV below the conduction-band bottom, so the donor level is at least that deep. The charge of −1 may not be stable at all, since the state at a charge of 0 may lie lower.", "Counting from the valence-band top, the study from r²SCAN+rVV10's energies, in the same gap, has (+1/−1) unsettled at 1.12 eV.", "At a charge of +1, it has 3 As at 2.60 to 2.62 Å, 3 Zn at 3.61 to 3.65 Å and 3 K at 3.62 to 3.70 Å, where K had 3 As at 3.42 Å, 3 Zn at 3.54 Å and 3 K at 3.85 Å, and lies 0.7 Å off the site. At a charge of −1, it has 3 Zn at 2.91 to 3.20 Å and 6 K at 3.63 to 4.01 Å, where K had 3 As at 3.42 Å, 3 Zn at 3.54 Å and 3 K at 3.85 Å (of which 1 K is now 4.12 Å away and 3 As are now 3.75 to 3.94 Å away), and lies 0.9 Å off the site."], "on_the_method": {"known_error": "This sort of defect wasn't checked systematically, but donors' levels deeper than 0.1 eV were 0.3 eV from measured ones on average, and anion vacancies' 0.5 eV."}}, "run_times": {"this_property": ["Our DFT code, r²SCAN single point, 2 runs (7 atoms): 5 s (32 k-points) and 8 s (196 k-points) on 4 vCPUs (AMD EPYC).", "Our DFT code, r²SCAN single point with band energies, 3 runs (7 atoms, 32 k-points): from 6 s (bands at 12 k-points) to 10 s (bands at 47 k-points) on 4 vCPUs (AMD EPYC), summing to 23 s.", "Our DFT code, HSE06 single point (7 atoms, 64 k-points): 46 s on 16 vCPUs (AMD EPYC).", "Our DFT code, r²SCAN single point with band energies (7 atoms, 108 k-points, bands at 4 k-points): 6 s on 4 vCPUs (AMD EPYC).", "Our DFT code, r²SCAN DFPT Γ-point phonons, permittivity and Born charges with their ground state (7 atoms, 108 k-points, further k-points of its own for the field's response): 30 s on 16 vCPUs (AMD EPYC).", "pydefect, finite-size charge corrections, 19 runs: 2 to 4 s each on 4 vCPUs, summing to 45 s.", "Its runs, timed or not, include those on the perfect crystal, and the semilocal search for the defect's structures."]}}